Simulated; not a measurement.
{"formula": "La5Au3", "space_group": "C2/m", "property": "Bader charges", "method": {"name": "r²SCAN, with Bader's analysis of the density", "program": "our DFT code", "known_error": "In our tests on over 100 crystals, our DFT code's and VASP's mean charges of an element differed by 0.01 e in the median, and by about 0.3 e at most, in perchlorates, where our DFT code's match a calculation with all the electrons."}, "notes": ["Sites are numbered by element in the order of the structure's list, and are given only where an element's atoms differ by 0.05 e or more.", "A Bader charge is not an oxidation state: in a salt it's usually smaller, and in an alloy it also counts how the atoms share the space.", "Our own script averages the atoms' charges, and gives any maximum of the density on a bond between two like atoms of a non-metal or metalloid to those atoms.", "Electrons between the atoms, as in an electride, count as an atom's unless the density has a maximum there.", "The values leave out spin–orbit coupling."], "caution": "The crystal's structure or ground state is in some doubt; see the notes after the results.", "structure": {"cell": {"a": 6.775, "b": 17.295, "c": 8.485, "beta": 104.08}, "sites": [["La", "4i", 0.2484, 0, 0.4658], ["La", "8j", 0.1591, 0.3105, 0.6982], ["La", "8j", 0.2114, 0.1046, 0.8693], ["Au", "4g", 0, 0.2497, 0], ["Au", "4h", 0, 0.1571, 0.5], ["Au", "4i", 0.4064, 0, 0.1686]], "relaxed_in": "r²SCAN", "starting_structure": "a calculated one from the Alexandria database"}, "values": {"mean_charges_e": {"La": 1.14, "Au": -1.9}, "charges_of_unlike_sites_e": {"La1": 0.88, "La2": 1.16, "La3": 1.24, "Au1": -1.78, "Au2": -2.01, "Au3": -1.9}, "mean_basin_volumes_Å3": {"La": 27.0, "Au": 35.3}}, "ground_state": {"method": "r²SCAN", "program": "our DFT code", "energy_above_hull_meV_per_atom": 49, "magnetic_order": "ferromagnetic", "kind_of_order_is_decided_in_this_method": false}, "notes_on_the_results": {"notes": ["The remaining notes are on the crystal's structure and ground state.", "Another structure of this formula, one from Alexandria in space group P6_3/mcm, lies 8 meV per atom below the crystal.", "The magnetic order is undecided, since a rougher run with opposed spins, which are slight within the atomic spheres, ended near or below parallel spins and wasn't followed up. DFT often gives a metal weak moments that the real one lacks, so this one's may not be real."]}, "run_times": {"this_property": ["Our DFT code, r²SCAN single point with Bader charges, 2 runs (16 atoms, 192 k-points, spin-polarised): 2.2 to 4.2 min each on 16 vCPUs."]}}